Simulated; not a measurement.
{"formula": "Na2CoCl6", "space_group": "P2_1/c", "property": "orbital make-up of the electronic states", "method": {"name": "r²SCAN+U (U = 2.3 eV on Co), with Löwdin's projections of the states", "program": "our DFT code", "known_error": "In our tests on eleven compounds of Cr to Ni, VASP's U, which acts on other orbitals than our DFT code's, gave the d states 1 to 9 points more of the valence edge, in one made the lowest empty state another band's, and moved the d states' centre up by up to 0.4 eV and the anion's p down by up to 0.6 in the five where those were compared, while another choice of orbitals often changes a share by 10 to 60% of itself."}, "notes": ["Our DFT code projects the states on free atoms' orbitals, made orthogonal by Löwdin's method, and our own script averages over energy, so counts and shares are approximate.", "A shell's centre is the mean energy of the middle 80% of its filled states, over all its element's atoms, and its marks are the means around their 10% and 90% points. Its count includes its share of the bonds, so a formally empty shell has one too.", "Energies are from the valence-band top, and states are counted down to −12 eV, or −17 for Cl 3p. A shell may have gaps between its marks, so its centre is a mean and needn't be a level. Weight in a distant band can pull a mark far out, and the centre too.", "The U lowers the filled states of the shell that it acts on and raises the empty ones, so these figures depend on its size.", "The shares of the highest filled and the lowest empty state are means over any states that are degenerate with them. Those within 0.3 eV can differ, since a flatter band nearby can outweigh that state.", "The rest of the states lies in shells that aren't named, such as most elements' outer s, or in no orbital, as between the atoms. Most metals' empty p shells aren't projected on, so their neighbours' counts and shares take in part of that weight.", "The remaining notes are on the crystal's structure and ground state.", "In our tests on five chlorides and bromides, the gap in r²SCAN with a U was up to 1.5 eV too narrow.", "r²SCAN+U can choose the wrong magnetic order, or give one to a crystal that really has none."], "caution": "The crystal's structure or ground state is in some doubt; see the notes after the results.", "values": {"filled_shells": {"Co 3d": {"electrons_per_atom": 7.2, "centre_eV": -3.41, "lower_mark_eV": -4.8, "upper_mark_eV": -1.0}, "Cl 3p": {"electrons_per_atom": 5.5, "centre_eV": -1.5, "lower_mark_eV": -3.6, "upper_mark_eV": -0.2}}, "shares_within_0.3_eV_of_the_valence_band_top_percent": {"Cl 3p": 98, "Co 3d": 1, "the rest": 1}, "shares_within_0.3_eV_of_the_conduction_band_bottom_percent": {"Cl 3p": 70, "Co 3d": 28, "the rest": 2}, "shares_of_the_highest_filled_state_percent": {"Cl 3p": 99, "Co 3d": 1}, "shares_of_the_lowest_empty_state_percent": {"Cl 3p": 68, "Co 3d": 29, "the rest": 2}, "other_spins_edge_below_the_valence_band_top_eV": 0.03, "other_spins_edge_above_the_conduction_band_bottom_eV": 1.1, "top_and_bottom_have_opposite_spins": false}, "structure": {"cell": {"a": 6.418, "b": 6.775, "c": 11.143, "beta": 124.17}, "sites": [["Na", "4e", 0.2834, 0.0892, 0.7573], ["Co", "2a", 0, 0, 0], ["Cl", "4e", 0.1374, 0.0144, 0.236], ["Cl", "4e", 0.2189, 0.7172, 0.0447], ["Cl", "4e", 0.338, 0.182, 0.052]], "relaxed_in": "r²SCAN+U (U = 2.3 eV on Co)", "starting_structure": "a calculated one from the Alexandria database"}, "ground_state": {"method": "r²SCAN+U", "program": "our DFT code", "energy_above_hull_meV_per_atom": 101, "magnetic_order": "ferromagnetic", "kind_of_order_is_decided_in_this_method": false}, "notes_on_the_results": {"notes": ["The remaining notes are on the crystal's structure and ground state.", "The magnetic order is undecided, since the lowest states are too close to rank with confidence.", "The gap depends on the order: in r²SCAN+U and on the same k-points, another state, with opposed spins and no net moment, has a gap that is 0.15 eV wider.", "The electrons with a U may settle in several states, and this is the lowest that a search found in this cell."]}, "run_times": {"this_property": ["Our DFT code, r²SCAN+U single point with density of states (18 atoms, 100 k-points, 432-point k-mesh for the density of states, spin-polarised): 1.9 min on 16 vCPUs (Intel Xeon)."]}}